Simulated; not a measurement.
{"fragment": "CH3Br", "formula": "CH3Br", "face": "Mo(111)", "about": "Part of a network of reactions for the thermal atomic layer deposition of Mo on itself. The slab was cut from the crystal at rev-vdW-DF2's lattice (a = 3.149 Å), and is 9.7 Å thick, with its lowest 50% of atoms held. In rev-vdW-DF2 its surface energy is 8% above that of the lowest face that was tried, (110). In rev-vdW-DF2's tests of this slab with Cl, CO and an adatom, a finer k-mesh than the energies' moved an energy of adsorption by up to 0.03 eV (1.5%), a wider cell (where the site was the same) by 0.010 eV (0.6%), and more held layers by 0.06 eV (3.7%), where the percentages are of those energies' mean size.", "method": "Plane-wave PAW DFT. rev-vdW-DF2 made the structures and vibrations, from starts that learned potentials proposed, and r²SCAN+rVV10, optB88-vdW and RPBE are single points on those structures. optB88-vdW is close kin to rev-vdW-DF2, so their agreement shows little, and RPBE has no dispersion, so it binds large fragments too weakly. A star marks what is adsorbed. Each fragment is alone in its cell on a clean face, where a film that grows is crowded and rough. Energies are electronic, with no zero-point energy unless they say so. The slab is Mo84, with its lowest 42 atoms held, in a cell of 1.20 nm² by 27.5 Å, with a dipole correction. Its k-mesh is 2×2 shifted for structures and 3×3 shifted for energies, which are extrapolated from a Gaussian smearing of 0.2 eV. Each energy had a search for lower electronic states. rev-vdW-DF2's also tested for a magnet, and the other methods have spin only where it found one. Free molecules and solids were relaxed in rev-vdW-DF2 too, in cells and meshes of their own, and each method has one cutoff for them and the slab. Atoms count as bonded within 1.22 times the sum of their covalent radii plus 0.1 Å, and hollows of different stacking aren't told apart. Wavenumbers are with the slab held still, so by the reduced mass the stretch of a bond to one of its atoms is too low, by up to about half where that atom is much the lighter.", "search": "The learned potential PET-MAD relaxed 40 starts, which were made by docking it at random sites. It then tried 16 changes to the lowest. Another learned potential relaxed 96 more starts. DFT relaxed 5 of the proposed structures.", "known_errors": ["Against 9 binding energies of H, O and small molecules on Ru, Rh and Ir, derived from measurements, the mean absolute error was 0.33 eV (29% of the mean size) in rev-vdW-DF2, 0.49 (43%) in r²SCAN+rVV10, 0.33 (29%) in optB88-vdW and 0.29 (25%) in RPBE. In rev-vdW-DF2, all of them were too strong. RPBE's error is mostly that of NH₃ and two alkanes, which it binds too weakly or not at all. In rev-vdW-DF2, 7 differences between them of over 0.2 eV (0.61 on average) were 25% off, and 100% had the right sign. So rev-vdW-DF2 missed our pass mark (0.2 eV and 25%, with differences under 50% off and 85% right in sign). Trends between faces are barely tested. No measured case had a halogen, a precursor or a large ligand, or was on Mo or a compound.", "A random 75 early fragments were searched again, about three times as hard and from another seed. In rev-vdW-DF2 that found a state over 0.1 eV lower (3% of a mean formation energy) in 6 of them, by at most 0.8 eV. The larger ones among them had had about 50 to 65 starts on PET-MAD, where later ones have 112."], "first_starts_that_became_something_else_on_PET-MAD": {"CH3* + Br*": 9}, "adsorption_energy_eV": {"reaction": "CH3Br(g) → CH3Br*", "rev-vdW-DF2": -0.74, "r²SCAN+rVV10": -0.88, "optB88-vdW": -0.74, "RPBE": -0.06, "range": "0.82 eV, 136% of their mean size (0.14 eV without RPBE)", "signs": "agree"}, "formation_energy_eV": {"reaction": "CH4(g) + HBr(g) → CH3Br* + H2(g)", "rev-vdW-DF2": 0.02, "r²SCAN+rVV10": -0.03, "optB88-vdW": -0.01, "RPBE": 0.78, "range": "0.81 eV, 386% of their mean size (0.05 eV without RPBE)", "signs": "too near zero to tell"}, "desorption": {"about": "Whole, by detailed balance with an ideal gas, assuming that every collision sticks with no barrier, on 15 sites a nm². It may react sooner. The adsorbate's atoms vibrate harmonically on a rigid slab, with imaginary modes and those under 50 cm⁻¹ raised to that, which understates the entropy of what is loosely bound.", "°C": [200, 300, 400], "rev-vdW-DF2_zero_point_change_on_adsorbing_eV": -0.01, "free_energy_of_adsorption_at_10_Pa_eV": {"rev-vdW-DF2": [0.32, 0.53, 0.74], "r²SCAN+rVV10": [0.18, 0.39, 0.6], "optB88-vdW": [0.32, 0.53, 0.74]}, "log10_rate_constant_per_s": {"rev-vdW-DF2": [7.3, 8.6, 9.4], "r²SCAN+rVV10": [5.9, 7.3, 8.3], "optB88-vdW": [7.3, 8.5, 9.4], "range": [1.4, 1.3, 1.1]}, "unbound_at_this_structure_or_too_weakly_bound_for_a_rate_in": ["RPBE"]}, "in_rev-vdW-DF2": {"bonded": "Br to 3 Mo", "bonds_to_the_slab_Å": {"Br5–Mo(s)": [2.74, 2.87, 2.87]}, "own_bonds_Å": {"C1–H2": 1.09, "C1–H3": 1.09, "C1–H4": 1.09, "C1–Br5": 2.1}, "bader_charge_e": -0.17, "bader_charges_e": {"C1": -0.07, "H2": 0.05, "H3": 0.05, "H4": 0.05, "Br5": -0.25}, "work_function_eV": {"clean": 4.27, "with_it": 3.69}, "d_band_centre_of_the_bonded_atoms_when_clean_eV": -0.13, "largest_move_of_a_slab_atom_Å": 0.06, "wavenumbers_cm-1": "37 47 73 89 103 105 335 803 824 1157 1390 1396 2977 3112 3116", "poses_and_their_eV_above_it_on_the_structures_mesh": [["Br to 3 Mo", 0.0], ["Br to 1 Mo", 0.03]], "structure_Å": "C1 0.00 0.00 3.28; H2 1.05 -0.23 3.09; H3 -0.17 0.52 4.23; H4 -0.67 -0.85 3.11; Br5 -0.51 1.36 1.77; Mo(s) -0.11 0.22 -0.68; Mo(s) -2.70 0.75 0.03; Mo(s) 1.60 2.24 0.03"}, "run_times": ["a search for a fragment's poses with the learned potential PET-MAD (89 atoms): 181 s on 16 vCPUs (AMD EPYC).", "relaxations with a learned potential, and not DFT (89 atoms): 11 s on one shared H100.", "rev-vdW-DF2 relaxation of a slab, 6 runs (84 to 89 atoms): 71 to 1,233 s each on 16 vCPUs (Intel Xeon).", "rev-vdW-DF2 single point on a slab, with a search for lower electronic states, 4 runs (84 to 89 atoms): 73 to 1,324 s each on 16 vCPUs (AMD EPYC, Intel Xeon).", "r²SCAN+rVV10 single point on a slab, with a search for lower electronic states, 2 runs (84 to 89 atoms): 220 to 535 s each on 16 vCPUs (AMD EPYC, Intel Xeon).", "optB88-vdW single point on a slab, with a search for lower electronic states, 2 runs (84 to 89 atoms): 70 to 311 s each on 16 vCPUs (AMD EPYC, Intel Xeon).", "RPBE single point on a slab, with a search for lower electronic states, 2 runs (84 to 89 atoms): 79 to 80 s each on 16 vCPUs (AMD EPYC).", "rev-vdW-DF2 force constants of an adsorbate by finite differences in the DFT code (89 atoms): 1,165 s on 16 vCPUs (Intel Xeon)."]}